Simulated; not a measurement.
{"formula": "Cu2SiSe3", "space_group": "Imm2", "property": "plasma frequency and Fermi velocity", "method": {"name": "r²SCAN", "program": "The DFT code and BoltzTraP2 26.3.1", "known_error": "In our tests on 28 metals, its plasma frequencies missed the measured ones by 13% in the median and were mostly too high, most of all in the magnets Fe and FeSn, at 1.7 and 2.6 times the measured."}, "notes": ["BoltzTraP2 interpolated the bands from 711 irreducible k-points. The sums over the Fermi surface are at 300 K, without spin–orbit coupling. The plasma frequency is Drude's, unscreened. All electrons are taken to have one mean free path λ, which isn't calculated. Correlations that make electrons heavier are left out.", "The remaining notes are on the crystal's structure and ground state.", "r²SCAN puts Cu's and Ag's filled d levels too high, so such a compound's gap is typically 0.6 to 1.1 eV too narrow, and can close."], "caution": "Some of these results are doubtful; see the notes after them.", "structure": {"cell": {"a": 3.888, "b": 11.549, "c": 5.536}, "sites": [["Cu", "4d", 0, 0.3357, 0], ["Si", "2a", 0, 0, 0.034], ["Se", "2b", 0, 0.5, 0.2715], ["Se", "4d", 0, 0.1655, 0.2514]], "relaxed_in": "r²SCAN", "starting_structure": "a calculated one from the Open Quantum Materials Database"}, "values": {"plasma_frequency_eV": 0.58, "rms_fermi_velocity_1e5_m_per_s": 2.28, "resistivity_times_mean_free_path_1e-16_ohm_m2": 376, "lowest_plasma_frequency_eV": 0.34, "highest_plasma_frequency_eV": 0.87, "resistivity_times_mean_free_path_along_best_axis_1e-16_ohm_m2": 178, "resistivity_times_mean_free_path_along_worst_axis_1e-16_ohm_m2": 899}, "ground_state": {"method": "r²SCAN", "program": "dft", "energy_above_hull_meV_per_atom": 27, "magnetic_order": "none"}, "notes_on_the_results": {"notes": ["The plasma frequency is 0.87 eV along a, 0.37 along b and 0.34 along c, with a root mean square of 0.58. On their own k-mesh, these sums have 0.051 states per eV and atom at the Fermi level.", "The resistivity times λ is 178 × 10⁻¹⁶ Ω m² along a, 797 along c and 899 along b, with a harmonic mean of 376.", "In this method it has few carriers, whose number rests on a slight overlap of the bands, so these figures are only rough.", "The remaining notes are on the crystal's structure and ground state.", "Another structure of this formula, one from the Materials Project in space group Cc, lies 8 meV per atom below the crystal."]}, "run_times": {"this_property": ["r²SCAN single point with band energies (6 atoms, 360 k-points, bands at 103 k-points): 27 s on 4 vCPUs (AMD EPYC).", "r²SCAN single point with band energies, 4 runs (6 atoms, 360 k-points): from 14 s (bands at 320 k-points) to 28 s (bands at 711 k-points) on 16 vCPUs (AMD EPYC), summing to 75 s.", "BoltzTraP2, band interpolation and Boltzmann transport, 3 runs (6 atoms, 3 bands): from 3 s (103 irreducible k-points) to 5 s (711 irreducible k-points) on 4 vCPUs (AMD EPYC), summing to 12 s.", "Together these used 23 vCPU-minutes."]}}